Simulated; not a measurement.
{"formula": "BiCuOSe", "space_group": "P4/nmm", "property": "vacancy", "of": {"defect": "Cu vacancy", "charge": 0}, "method": {"name": "r²SCAN supercell, relaxed in a fixed cell", "program": "dft", "known_error": "In 25 pure metals the vacancy's energy was 0.3 eV from the measured one on average and up to 1.1 eV off, and five vacancies other than O's in compounds with a gap were 0.2 to 1.1 eV too low; no alloy or metallic compound was checked, and of magnetic compounds only two oxides, whose O vacancies were 0.3 and 0.9 eV too high."}, "notes": ["It is in a supercell of 64 atoms that repeats every 11.1 Å.", "In the compound the chemical potential of Cu is at most its element's, and wherever it is lower, the vacancy costs less by as much.", "This functional tends to spread holes that may really be localised, with a distortion and a deep level, and no starting structure was made to localise a single one.", "Only the neutral defect was calculated, though in a crystal with a gap a charged one may cost less.", "The values leave out spin–orbit coupling.", "The remaining notes are on the crystal's structure and ground state.", "The ground state's two gaps alone don't show whether spin–orbit coupling has inverted the bands.", "r²SCAN puts Cu's and Ag's filled d levels too high, so such a compound's gap is typically 0.6 to 1.1 eV too narrow, and can close.", "With spin–orbit coupling a gap in r²SCAN is usually too narrow, unless the bands are inverted, so it needn't be nearer the real one than the gap without."], "caution": "Some of these results are doubtful; see the notes after them.", "structure": {"origin_choice": 2, "cell": {"a": 3.916, "c": 9.035}, "sites": [["Bi", "2c", 0.25, 0.25, 0.3612], ["Cu", "2a", 0.75, 0.25, 0], ["O", "2b", 0.75, 0.25, 0.5], ["Se", "2c", 0.25, 0.25, 0.8276]], "relaxed_in": "r²SCAN", "starting_structure": "a calculated one from the Materials Project"}, "values": {"formation_energy_with_its_atom_put_in_its_element_eV": 0.09, "the_same_with_no_atom_moved_eV": 0.18, "element_as": "fcc Cu (space group Fm-3m)", "change_of_net_moment_muB": null}, "ground_state": {"method": "r²SCAN", "program": "dft", "energy_above_hull_meV_per_atom": 0, "magnetic_order": "none"}, "notes_on_the_results": {"notes": ["Relaxing moves the nearest atoms: 4 Se by 0.01 Å outwards; 4 Cu by 0.06 Å inwards.", "It has no moment in this cell, where both spins share an odd number of electrons equally, though a lone vacancy would have at least one unpaired. The crystal's gap in r²SCAN is 0.56 eV, and the vacancy leaves 1.0 holes in the valence band or near it. Electrons or holes crowd the band of so small a cell, and an estimate of that, 0.06 eV, has been taken off the energy.", "A learned potential (PET-OMat) gave DFT its first guess, and found no other low minimum by pushing the atoms around this vacancy."]}, "run_times": {"this_property": ["The learned potential PET-OMat, relaxations of a supercell with a vacancy (63 atoms, 1 defect position): 24 s on 16 vCPUs (Intel Xeon).", "r²SCAN relaxation in a fixed cell, 2 runs (2×2×2 k-mesh): 18 s (63 atoms, 4 steps) and 32 s (64 atoms, 5 steps) on 16 vCPUs.", "r²SCAN single point, 3 runs (63 atoms): from 26 s (2×2×2 k-mesh, spin-polarised) to 40 s (32 k-points) on 16 vCPUs (AMD EPYC), summing to 93 s.", "r²SCAN single point, 2 runs: 7 s (8 atoms, 64 k-points) and 41 s (63 atoms, 2×2×2 k-mesh) on 4 vCPUs (Intel Xeon).", "r²SCAN single point (8 atoms, 256 k-points): 6 s on 4 vCPUs (Intel Xeon).", "Together these used 48 vCPU-minutes.", "Its runs, timed or not, include those on the perfect crystal, but not any shared ones behind its element's energy."]}}